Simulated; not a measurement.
{"formula": "K3AuGe4", "space_group": "Pmmn", "property": "Seebeck coefficient against doping and temperature", "of": {"carriers": "electrons"}, "method": {"name": "Boltzmann equation at a constant relaxation time, on HSE06's bands with spin–orbit coupling, as our own script fitted them to its levels and r²SCAN's", "program": "The DFT code and BoltzTraP2 26.3.1", "known_error": "In our tests on 16 doped crystals with gaps under 1 eV in r²SCAN, it missed 66 measured coefficients by 20 μV/K in the median, and nine in ten by under 70. Our checks add no k-points between the lines that a note describes, so a value can occasionally be off by several times what they show, above all where many bands cross near an edge, as in a supercell."}, "notes": ["Each mass is that of one parabolic band with as many electrons and the same conductivity or Seebeck coefficient. Those are of the electrons alone, and count the undoped crystal's own among them.", "The values without an axis are for grains of all orientations side by side.", "While one sign of carrier conducts, the coefficient depends on how the relaxation time changes with energy, and not on its length. The second set of values has scattering in proportion to the density of states, which in doped crystals missed measurements by more, nearly always falling short, and sometimes had the wrong sign.", "The highest power factor is sought among the dopings of 10¹⁷ to 10²¹ per cm³ that give the coefficient the carriers' own sign, and leave the Fermi level within 0.5 eV of the gap.", "Doping only moves the Fermi level in the static crystal's bands, which is crude at 10²¹ per cm³. Phonon drag and polarons are left out, and whether the crystal can be so doped or so heated isn't calculated.", "The remaining notes are on the crystal's structure and ground state.", "In an intermetallic compound, boride, carbide or silicide of a transition metal, the gap in r²SCAN can be too wide as well as too narrow."], "caution": "Some of these results are doubtful; see the notes after them.", "structure": {"origin_choice": 2, "cell": {"a": 6.688, "b": 11.918, "c": 6.104}, "sites": [["K", "2a", 0.25, 0.25, 0.0761], ["K", "4e", 0.25, 0.0139, 0.6678], ["Au", "2b", 0.25, 0.75, 0.812], ["Ge", "4e", 0.25, 0.6346, 0.1744], ["Ge", "4f", 0.5462, 0.25, 0.5557]], "relaxed_in": "r²SCAN", "starting_structure": "a measured one from the Crystallography Open Database"}, "values": {"net_doping_per_cm3": [1e+18, 1e+19, 1e+20, 1e+21], "seebeck_coefficient_microvolt_per_K": {"300 K": [-490, -296, -136, -37], "600 K": [-601, -404, -218, -70], "900 K": [-608, -459, -267, -96]}, "seebeck_coefficient_with_scattering_by_density_of_states_microvolt_per_K": {"300 K": [-426, -232, -71, -38], "600 K": [-525, -328, -149, -60], "900 K": [-563, -394, -207, -77]}, "seebeck_coefficient_by_axis_microvolt_per_K": {"a": {"300 K": [-485, -291, -130, -18], "600 K": [-586, -389, -201, -46], "900 K": [-622, -438, -244, -73]}, "b": {"300 K": [-479, -286, -130, -35], "600 K": [-595, -398, -214, -65], "900 K": [-649, -455, -262, -89]}, "c": {"300 K": [-497, -303, -142, -46], "600 K": [-613, -416, -229, -80], "900 K": [-588, -473, -281, -107]}}, "conductivity_over_relaxation_time_1e18_per_ohm_m_s": {"300 K": [0.052, 0.51, 4.9, 37], "600 K": [0.047, 0.47, 4.5, 36], "900 K": [0.045, 0.43, 4.2, 35]}, "conductivity_over_relaxation_time_by_axis_1e18_per_ohm_m_s": {"a": {"300 K": [0.056, 0.56, 5.2, 28], "600 K": [0.048, 0.48, 4.5, 27], "900 K": [0.041, 0.4, 3.8, 26]}, "b": {"300 K": [0.027, 0.26, 2.4, 17], "600 K": [0.023, 0.23, 2.2, 17], "900 K": [0.021, 0.2, 2.0, 16]}, "c": {"300 K": [0.072, 0.72, 7.2, 65], "600 K": [0.07, 0.7, 7.0, 65], "900 K": [0.074, 0.68, 6.8, 64]}}, "undoped_seebeck_coefficient_microvolt_per_K": {"600 K": 79, "900 K": 90}, "undoped_seebeck_coefficient_with_scattering_by_density_of_states_microvolt_per_K": {"600 K": -264, "900 K": -110}, "undoped_seebeck_coefficient_by_axis_microvolt_per_K": {"a": {"600 K": -615, "900 K": -422}, "b": {"600 K": -1064, "900 K": -751}, "c": {"600 K": 406, "900 K": 304}}, "undoped_conductivity_over_relaxation_time_1e18_per_ohm_m_s": {"600 K": 0.00022, "900 K": 0.015}, "undoped_conductivity_over_relaxation_time_by_axis_1e18_per_ohm_m_s": {"a": {"600 K": 0.00014, "900 K": 0.0084}, "b": {"600 K": 5.2e-05, "900 K": 0.0034}, "c": {"600 K": 0.00047, "900 K": 0.034}}, "undoped_carriers_of_each_sign_per_cm3": {"600 K": 2200000000000000.0, "900 K": 1.6e+17}, "fermi_level_above_the_conduction_band_bottom_eV": {"300 K": [-0.08, -0.02, 0.07, 0.27], "600 K": [-0.22, -0.1, 0.03, 0.27], "900 K": [-0.39, -0.21, -0.02, 0.26]}, "conductivity_mass_in_electron_masses": {"300 K": [0.55, 0.55, 0.57, 0.76], "600 K": [0.6, 0.6, 0.62, 0.78], "900 K": [0.66, 0.66, 0.67, 0.8]}, "seebeck_mass_in_electron_masses": {"300 K": [0.97, 0.99, 1.1, 1.2], "600 K": [1.1, 1.2, 1.2, 1.2], "900 K": [1.2, 1.2, 1.2, 1.1]}, "highest_power_factor_over_relaxation_time_1e10_W_per_m_K2_s": {"300 K": 9.8, "600 K": 25, "900 K": 40}, "doping_at_that_power_factor_per_cm3": {"300 K": 2e+20, "600 K": 3e+20, "900 K": 4e+20}, "seebeck_coefficient_at_that_power_factor_microvolt_per_K": {"300 K": -102, "600 K": -145, "900 K": -160}, "gap_of_these_bands_eV": 1.13}, "ground_state": {"method": "r²SCAN", "program": "dft", "energy_above_hull_meV_per_atom": 0, "magnetic_order": "none"}, "notes_on_the_results": {"notes": ["The bands are r²SCAN's, corrected by a fit to HSE06's own levels at 35 k-points. Near the edges the fit misses a point that is left out of it by about 4 meV, on average.", "The bands have a gap of 1.13 eV, against a gap of 0.89 eV in r²SCAN with spin–orbit coupling.", "Within 0.3 eV of their bottom, the conduction bands have minima at the zone-boundary point k = (0.5, 0.5, 0) (one valley, shared by 2 bands), at a point near k = (0, 0, 0.07) (2 valleys, 0.09 eV higher) and at Γ (one valley, 0.29 eV higher). Here k is in the reciprocal axes of the conventional cell. Valleys with a barrier of under 15 meV between them count as one. Where two bands cross, the interpolation can make the crossing look like a valley.", "The sums count the calculated bands' states within 1.2 eV of the band edges, with BoltzTraP2's limit on the Fermi function's argument (fd._FD_XMAX) set to 60. For the second set, our script finds the mean squared velocity at each energy in bins of 0.005 meV, on up to eight randomly shifted k-meshes.", "BoltzTraP2 interpolated the bands from 965 k-points that symmetry leaves distinct, and misses further points near the edges by about 1 meV. The crystal's lattice planes lie up to 11.9 Å apart, so each k-point near a band edge was put on a line of 16 across the zone, at right angles to those planes. As a check, the sums were repeated with lines of half as many, and with a Fourier series that is smoother from one line to the next, each time with other random shifts. That changes the given tables of Seebeck coefficients and conductivities by 2% or less, with a coefficient's size taken as at least 86 μV/K and at most 500.", "The undoped crystal's own electrons and holes change the coefficient by 10 μV/K or more up to 10¹⁸ per cm³ at 900 K, and the second set's often at heavier doping and lower temperature too. Those values hang on the gap, and on giving electrons and holes the same relaxation time.", "The undoped values hang on the gap, and the coefficient above all on the assumption that electrons and holes have the same relaxation time. At 600 and 900 K the two sets disagree even in its sign, so the bands alone don't settle it. At 600 K they hold only for a perfect crystal, since a real one's defects can outnumber so few carriers. At 300 K so few carriers cross the gap that they aren't given."]}, "run_times": {"this_property": ["r²SCAN+SOC single point with band energies, 11 runs (16 atoms, 24 k-points): from 22 s (bands at 13 k-points) to 1.9 min (bands at 58 k-points) on 16 vCPUs (Intel Xeon), summing to 12 min.", "Gaussian-process model of a hybrid's correction to the bands, 3 runs: 1 to 3 s each on 4 vCPUs (AMD EPYC), summing to 6 s.", "HSE06+SOC single point with band energies, 4 runs (16 atoms, 8 k-points, light settings): from 78 s to 2.4 min (both of those: bands at 6 k-points) on 32 vCPUs (Intel Xeon), summing to 7.7 min.", "r²SCAN+SOC single point with band energies, 8 runs (16 atoms, 24 k-points): from 80 s to 4.2 min (both of those: bands at 74 k-points) on 16 vCPUs (Intel Xeon), summing to 21 min.", "BoltzTraP2, band interpolation and Boltzmann transport, 3 runs (16 atoms, 14 bands): from 18 s (559 irreducible k-points) to 21 s (965 irreducible k-points) on 4 vCPUs (AMD EPYC), summing to 60 s.", "BoltzTraP2, band interpolation and search for valleys (16 atoms, 14 bands, 381 irreducible k-points): 8 s on 4 vCPUs (AMD EPYC).", "Together these used 13 vCPU-hours."]}}